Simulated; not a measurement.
{"formula": "Ba2CaBi2", "space_group": "P-3m1", "property": "refractive index and optical absorption", "method": {"name": "r²SCAN+rVV10 by independent particles, moved to HSE06's gap, without excitons, local fields, phonons or spin–orbit coupling", "program": "dft", "known_error": "In our tests on 54 crystals with direct gaps over 1.2 eV, it missed the refractive index measured below the gap by 3% on average, while Abbe numbers were about a quarter too high, and absorption near the edge was often only half the measured."}, "notes": ["If p, d or f levels of Bi form a band edge, spin–orbit coupling mixes them, which can shrink the spread between polarisations.", "The remaining notes are on the crystal's structure and ground state.", "The ground state's two gaps alone don't show whether spin–orbit coupling has inverted the bands.", "Without spin–orbit coupling, the gap in r²SCAN+rVV10 of a compound of Pb, Bi or Po can be far wider than the real one, as it is in PbTe and Bi₂Te₃.", "With spin–orbit coupling a gap in r²SCAN+rVV10 is usually too narrow, unless the bands are inverted, so it needn't be nearer the real one than the gap without."], "caution": "Some of these results are doubtful; see the notes after them.", "structure": {"cell": {"a": 5.754, "c": 7.41}, "sites": [["Ba", "2d", "1/3", "2/3", 0.3035], ["Ca", "1a", 0, 0, 0], ["Bi", "2d", "1/3", "2/3", 0.8038]], "relaxed_in": "r²SCAN+rVV10", "starting_structure": "a guess, made by putting other elements into another crystal's structure, and relaxing or resizing it with learned potentials"}, "values": {"refractive_index_at_long_wavelengths": 3.32, "electronic_permittivity": 11.1, "refractive_index_at_589_nm": 3.83, "refractive_index_at_589_nm_by_polarisation": {"across c": 3.92, "along c": 3.65}, "birefringence_at_long_wavelengths": 0.035, "birefringence_at_589_nm": 0.266, "abbe_number": null, "onset_of_direct_absorption_at_1_per_μm_eV": 1.1, "onset_above_band_gap_eV": 0.66, "onset_of_direct_absorption_at_10_per_μm_eV": 1.38, "direct_absorption_at_589_nm_per_μm": 27, "efficiency_of_an_ideal_solar_cell_0.5_μm_thick_by_direct_absorption_percent": 9.1}, "ground_state": {"method": "r²SCAN+rVV10", "program": "dft", "energy_above_hull_meV_per_atom": 112, "magnetic_order": "none"}, "notes_on_the_results": {"notes": ["Every transition is moved up by 0.02 eV, which makes the least direct gap 0.44 eV, as in HSE06. That is also its band gap.", "The transition across r²SCAN+rVV10's least direct gap, at Γ, is allowed: its Kane energy 2|p|²/m is 1.20 eV, as a mean over polarisations (0.00 across c and 3.6 along c).", "Direct absorption that is under 1 per μm, but can still matter in a thick piece, begins at the least direct gap of 0.44 eV.", "Some polarisation reaches 1 per μm at 0.49 eV, and at 1.17 eV all of them do, a spread of 0.68 eV. By axis, it is first reached at 1.17 eV across c and 0.49 eV along c.", "Up to 7 eV, the mean ε₂, smoothed by 0.1 eV, has peaks of 13 at 2.4 eV and 12 at 3.0 eV.", "Light of 589 nm lies above the direct gap, so the index there is the real part of a complex one, which we haven't tested and which can change fast with the wavelength. The mean index doesn't rise from 656 nm to 486, where it is 3.77 and 3.25, so it has no Abbe number.", "Sunlight (AM1.5G) offers 66.8 mA/cm² above the band gap of 0.44 eV, of which a film 500 nm thick on a mirror, with no reflection at its front, absorbs 53.9. With only the radiative loss of a perfect absorber with that gap, a film's efficiency would be 9.1%.", "Spin–orbit coupling, which is left out, narrows the least direct gap by 0.17 eV, and may move the onsets by as much. A solar cell's efficiency could be far from this one.", "Spin–orbit coupling may invert these bands, which would make this spectrum's edge false.", "The onsets share the error of HSE06's gap. In our tests on 27 semiconductors to which it gave under 1 eV, HSE06 missed the measured gap by 0.2 eV on average.", "The remaining notes are on the crystal's structure and ground state.", "Another structure of this formula, one from Alexandria in space group Cmc2_1, lies 111 meV per atom below the crystal."]}, "run_times": {"this_property": ["HSE06 single point with band energies (5 atoms, 100 k-points, bands at 1 k-point): 13 s on 16 vCPUs (Intel Xeon).", "r²SCAN+rVV10 single point with independent-particle optics (5 atoms, 144 k-points, 81 bands, k·p interpolation between the k-points): 37 s on 4 vCPUs (Intel Xeon).", "r²SCAN+rVV10 single point with independent-particle optics (5 atoms, 144 k-points, 1 k-point for the optics, 23 empty bands): 23 s on 4 vCPUs (Intel Xeon).", "Together these used 7.5 vCPU-minutes."]}}